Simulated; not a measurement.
{"formula": "Sc2PdGa2", "space_group": "C2/m", "property": "orbital make-up of the electronic states", "method": {"name": "r²SCAN, with Löwdin's projections of the states", "program": "our DFT code", "known_error": "In our tests on 61 crystals, our DFT code and VASP agreed within 0.05 eV on a centre and 1 point on a share nine times in ten, but another choice of orbitals often changes a share by 10 to 60% of itself, and typically moves a centre by 0.1 eV, or by 0.3 for an early metal's d and 0.7 for a metal's p."}, "notes": ["Our DFT code projects the states on free atoms' orbitals, made orthogonal by Löwdin's method, and our own script averages over energy, so counts and shares are approximate.", "A shell's centre is the mean energy of the middle 80% of its filled states, over all its element's atoms, and its marks are the means around their 10% and 90% points. Its count includes its share of the bonds, so a formally empty shell has one too.", "Energies are from the Fermi level, and states are counted down to −12 eV, or −17 for Sc 3d, Ga 4s and Ga 4p. A shell may have gaps between its marks, so its centre is a mean and needn't be a level. Weight in a distant band can pull a mark far out, and the centre too.", "Densities of states are of both spins, and are converged to about 5%, except beside narrow peaks and in dips. Those at the Fermi level are averaged over about 0.1 eV, so beside a steep edge they take in its tail.", "The rest of the states lies in shells that aren't named, such as most elements' outer s, or in no orbital, as between the atoms. Most metals' empty p shells aren't projected on, so their neighbours' counts and shares take in part of that weight.", "The d shell of Sc is wide enough to take in part of the neighbours' states, so its weight in the filled states and at the Fermi level can be too high."], "caution": "The crystal's structure or ground state is in some doubt; see the notes after the results.", "structure": {"cell": {"a": 10.16, "b": 4.152, "c": 9.826, "beta": 116.3}, "sites": [["Sc", "4i", 0.0048, 0, 0.3271], ["Sc", "4i", 0.1806, 0, 0.1109], ["Pd", "4i", 0.2794, 0, 0.6595], ["Ga", "4i", 0.3609, 0, 0.4405], ["Ga", "4i", 0.4676, 0, 0.1116]], "relaxed_in": "r²SCAN", "starting_structure": "a calculated one from the Alexandria database"}, "values": {"filled_shells": {"Sc 3d": {"electrons_per_atom": 1.7, "centre_eV": -1.62, "lower_mark_eV": -5.3, "upper_mark_eV": -0.2}, "Pd 4d": {"electrons_per_atom": 9.2, "centre_eV": -3.61, "lower_mark_eV": -4.7, "upper_mark_eV": -2.3}, "Ga 4s": {"electrons_per_atom": 1.2, "centre_eV": -6.5, "lower_mark_eV": -8.5, "upper_mark_eV": -2.2}, "Ga 4p": {"electrons_per_atom": 2.6, "centre_eV": -2.31, "lower_mark_eV": -5.7, "upper_mark_eV": -0.4}}, "states_at_the_fermi_level_per_eV_per_atom": 0.53, "mean_states_per_eV_per_atom_in_ranges_from_the_fermi_level": {"−1.5 to 0 eV": 0.67, "−0.3 to 0 eV": 0.71, "0 to 0.3 eV": 0.49, "0 to 1.5 eV": 0.65}, "shares_at_the_fermi_level_percent": {"Sc 3d": 55, "Ga 4p": 31, "Pd 4d": 7, "Ga 4s": 2, "the rest": 6}, "states_at_the_fermi_level_per_eV_per_atom_of_its_element": {"Sc 3d": 0.72, "Pd 4d": 0.18, "Ga 4s": 0.021, "Ga 4p": 0.4}}, "ground_state": {"method": "r²SCAN", "program": "our DFT code", "energy_above_hull_meV_per_atom": 21, "magnetic_order": "none"}, "notes_on_the_results": {"notes": ["Within 1.5 eV of the Fermi level the density of states, per eV and atom and averaged over about 0.1 eV, is highest (1.02) at +0.65 eV. Within 1.5 eV of the Fermi level it is lowest (0.48) at +0.10 eV.", "The remaining notes are on the crystal's structure and ground state.", "Another structure of this formula, one from OQMD in space group P4/mbm, lies 8 meV per atom below the crystal."]}, "run_times": {"this_property": ["Our DFT code, r²SCAN single point with density of states (10 atoms, 10×10×10 k-mesh, 18×18×18 k-mesh for the density of states): 2.4 min on 16 vCPUs (AMD EPYC)."]}}